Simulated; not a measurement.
{"material": "amorphous Fe₆₃P₁₅Ta₁₄Nb₈", "nominal_atomic_percent": {"Fe": 63.0, "Nb": 8.0, "P": 15.0, "Ta": 14.0}, "how_its_cells_were_made": "The learned potential PET-OMat-S 1.0 cooled 4 melts of about 100 atoms (starting temperature 2000 to 2300 K) at 22 to 25 K/ps, with its pressure corrected to DFT's, to 45% of their starting temperature, and then to 300 K in a few ps. VASP, in r²SCAN at one k-point, with collinear spin from a ferromagnetic start, then relaxed each glass's atoms and volume at 0 K. So fast a quench leaves more disorder than a real glass has, and the composition may really crystallise or unmix.", "cell": "Number 1 of 4. One cell's values scatter about the glass's.", "atoms_in_the_cell": {"Fe": 62, "Nb": 8, "P": 14, "Ta": 14}, "structure": {"method": "A learned potential's quench, relaxed in r²SCAN by VASP.", "cubic_cell_side_angstrom": 10.864, "positions_angstrom": {"Fe": [[6.75, 9.45, 0.38], [5.73, 2.05, 6.42], [4.27, 4.63, 9.76], [8.82, 2.52, 1.34], [8.8, 5.12, 10.3], [9.1, 4.57, 4.89], [0.82, 0.51, 6.88], [2.87, 0.8, 10.76], [9.29, 4.85, 2.15], [6.79, 1.62, 10.84], [5.21, 7.24, 0.6], [8.06, 2.36, 6.76], [1.84, 9.98, 8.6], [9.31, 0.37, 8.11], [10.48, 9.52, 9.01], [6.7, 4.79, 5.93], [7.18, 0.48, 2.05], [8.79, 2.57, 9.56], [4.19, 5.97, 5.7], [4.65, 2.57, 0.08], [4.87, 0.28, 1.36], [0.38, 5.77, 10.8], [10.0, 6.63, 8.64], [10.85, 9.74, 2.22], [10.18, 2.83, 3.37], [7.82, 7.41, 9.85], [0.35, 1.32, 9.54], [0.19, 9.53, 4.58], [8.46, 8.89, 7.31], [8.9, 4.48, 7.54], [10.79, 4.13, 9.0], [1.05, 0.83, 4.13], [1.91, 6.84, 5.67], [3.85, 8.23, 4.51], [1.35, 7.79, 9.58], [2.74, 6.1, 0.22], [8.8, 6.68, 6.32], [2.98, 5.48, 3.59], [6.91, 10.63, 6.22], [4.26, 3.98, 7.14], [3.48, 7.42, 2.2], [1.41, 4.08, 1.85], [8.43, 9.1, 2.37], [1.56, 7.87, 3.62], [5.43, 6.38, 3.57], [9.4, 0.55, 3.05], [2.37, 9.94, 5.54], [8.71, 8.83, 4.89], [6.99, 3.97, 0.64], [4.08, 10.7, 8.0], [1.36, 8.09, 1.11], [0.52, 5.16, 4.05], [4.49, 2.12, 8.66], [6.29, 5.78, 10.02], [2.32, 4.39, 5.72], [5.21, 6.04, 7.77], [7.98, 6.72, 4.01], [0.09, 5.4, 6.58], [0.13, 2.9, 5.61], [1.0, 10.13, 0.04], [10.1, 7.25, 2.62], [1.5, 3.15, 7.6]], "Nb": [[7.53, 2.29, 4.16], [7.45, 6.63, 1.48], [4.86, 3.62, 4.37], [3.35, 8.15, 7.37], [3.02, 1.82, 5.83], [5.87, 8.72, 8.66], [6.28, 7.71, 5.87], [5.0, 0.48, 4.09]], "P": [[8.22, 9.54, 9.47], [7.07, 4.74, 3.3], [4.77, 9.78, 6.08], [5.74, 2.3, 2.23], [10.53, 3.56, 0.36], [7.44, 10.48, 4.06], [2.4, 1.32, 8.46], [1.65, 3.11, 3.93], [1.27, 6.19, 2.1], [5.08, 0.08, 10.05], [4.07, 6.93, 9.45], [10.4, 7.11, 4.85], [7.4, 6.35, 7.97], [10.17, 2.37, 7.62]], "Ta": [[9.48, 0.45, 5.6], [9.16, 0.19, 0.3], [3.21, 2.15, 2.35], [0.64, 1.42, 1.47], [0.28, 8.36, 6.95], [5.64, 8.91, 2.59], [2.13, 5.65, 8.2], [3.56, 9.06, 10.76], [4.64, 4.74, 1.54], [2.16, 3.33, 10.37], [6.56, 3.69, 8.58], [2.63, 10.12, 2.58], [6.9, 0.67, 8.52], [9.8, 8.11, 0.2]]}}, "density": {"method": "The volume that VASP's r²SCAN gave after the learned potential's quench.", "known_error": "Against 31 measured amorphous metals it was 3% high on average, and its root-mean-square error in a change was 9%.", "g_per_cm3": 9.29}}